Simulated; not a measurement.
{"formula": "Sr2Pd2Al", "space_group": "C2/c", "property": "plasma frequency and Fermi velocity", "method": {"name": "r²SCAN", "program": "The DFT code and BoltzTraP2 26.3.1", "known_error": "In our tests on 28 metals, its plasma frequencies missed the measured ones by 13% in the median and were mostly too high, most of all in the magnets Fe and FeSn, at 1.7 and 2.6 times the measured."}, "notes": ["The sums over the Fermi surface are at 300 K, without spin–orbit coupling. The plasma frequency is Drude's, unscreened. All electrons are taken to have one mean free path λ, which isn't calculated. Correlations that make electrons heavier are left out."], "caution": "Some of these results are doubtful; see the notes after them.", "structure": {"cell": {"a": 10.296, "b": 6.078, "c": 7.981, "beta": 102.22}, "sites": [["Sr", "8f", 0.1504, 0.1276, 0.1481], ["Pd", "8f", 0.1233, 0.372, 0.5044], ["Al", "4e", 0, 0.6072, 0.25]], "relaxed_in": "r²SCAN", "starting_structure": "a calculated one from the Open Quantum Materials Database"}, "values": {"plasma_frequency_eV": 2.52, "rms_fermi_velocity_1e5_m_per_s": 4.93, "resistivity_times_mean_free_path_1e-16_ohm_m2": 40.8, "lowest_plasma_frequency_eV": 1.98, "highest_plasma_frequency_eV": 3.32, "resistivity_times_mean_free_path_along_best_axis_1e-16_ohm_m2": 25.2, "resistivity_times_mean_free_path_along_worst_axis_1e-16_ohm_m2": 60.2}, "ground_state": {"method": "r²SCAN", "program": "dft", "energy_above_hull_meV_per_atom": 0, "magnetic_order": "none"}, "notes_on_the_results": {"notes": ["The plasma frequency is 3.32 eV at 15° from c, 2.02 at 15° from the normal to the bc plane and 1.98 along b, with a root mean square of 2.52. On their own k-mesh, these sums have 0.24 states per eV and atom at the Fermi level.", "The resistivity times λ is 25.2 × 10⁻¹⁶ Ω m² at 16° from c, 58.2 along b and 60.2 at 16° from the normal to the bc plane, with a harmonic mean of 40.8.", "A check of the slopes at some points suggests that the interpolation makes the plasma frequency about 4% too low."]}, "run_times": {"this_property": ["r²SCAN single point with band energies, 25 runs (10 atoms, 192 k-points): from 13 s (bands at 88 k-points) to 67 s (bands at 1,324 k-points) on 16 vCPUs (AMD EPYC), summing to 13 min.", "BoltzTraP2, band interpolation and Boltzmann transport, 4 runs (10 atoms, 7 bands): from 4 s (88 irreducible k-points) to 19 s (1,783 irreducible k-points) on 4 vCPUs (AMD EPYC), summing to 33 s.", "BoltzTraP2, band interpolation and Boltzmann transport, 2 runs (10 atoms, 7 bands): 58 s (4,942 irreducible k-points) and 27 min (14,573 irreducible k-points) on 32 vCPUs.", "Together these used 18 vCPU-hours."]}}